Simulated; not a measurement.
{"fragment": "Al(CH3)3", "formula": "AlC3H9", "covered_by": "N(CH3)2*, 5 in the cell, or 3.6 a nm²", "face": "Al₃Ti(110)", "about": "Part of a network of reactions for the thermal atomic layer deposition of Al3Ti on itself. The slab was cut from the crystal at rev-vdW-DF2's lattice (a = 3.833, c = 8.610 Å), and is 8.1 Å thick, with its lowest 57% of atoms held and Al outermost. In rev-vdW-DF2 it had the lowest surface energy of 23 endings of 9 low-index faces that aren't polar, each in its smallest cell, at chemical potentials midway between those of the film's equilibria with its two neighbouring solids. In rev-vdW-DF2's tests of this slab with Cl, CO and an adatom, a finer k-mesh than the energies' moved an energy of adsorption by up to 0.03 eV (1.9%), a wider cell (where the site was the same) by 0.007 eV (0.5%), and more held layers by 0.07 eV (4.5%), where the percentages are of those energies' mean size.", "method": "Plane-wave PAW DFT in our DFT code. rev-vdW-DF2 made the structures and vibrations, from starts that learned potentials proposed, and r²SCAN+rVV10, optB88-vdW and RPBE are single points on those structures. optB88-vdW is close kin to rev-vdW-DF2, so their agreement shows little. RPBE has no dispersion, so it binds large fragments too weakly, to the slab and to each other. A star marks what is adsorbed. Energies are electronic, with no zero-point energy unless they say so. PET-MAD ran with D3 dispersion. The slab is Al66Ti18, with its lowest 48 atoms held, in a cell of 1.40 nm² by 27.5 Å, with a dipole correction. Its k-mesh is 2×2 shifted for structures and 3×3 shifted for energies, which are extrapolated from a Gaussian smearing of 0.2 eV. Each energy had a search for lower electronic states. rev-vdW-DF2's also tested for a magnet, and the other methods have spin only where it found one. In a bond or a structure the slab's atoms are marked (s) and the layer's (l), and z is from the slab's highest atom under the layer alone. Atoms count as bonded within 1.22 times the sum of their covalent radii plus 0.1 Å, and hollows of different stacking aren't told apart. Wavenumbers are with the slab held still, so by the reduced mass the stretch of a bond to one of its atoms is too low, by up to about half where that atom is much the lighter. The layer is held still too, so the stretch of a heavy atom's bond to one of its light atoms can be several times too low. The layer's copies are spectators, and whatever the equation names is added to them. Every structure has that same count, which stay whole on the slab but are arranged anew, and its energy is taken against the layer alone, as its own search arranged it, which needn't be the lowest way. What is added can squeeze the spectators into the rest of a small cell, which can cost more than on a wide face at this coverage. Only a metal atom that is added, bare or in a complex, may bond to spectators, and not if one of its ligands is their like. Any other bond to one counts as another species, and so as another step. Whether such a layer would form, or last at a process's temperature, isn't tested here.", "the_layer_alone_in_rev-vdW-DF2": {"copies_by_their_bonds": {"N to 2 Al": 5}}, "known_errors": ["Against 9 binding energies of H, O and small molecules on Ru, Rh and Ir, derived from measurements, the mean absolute error was 0.33 eV (29% of the mean size) in rev-vdW-DF2, 0.49 (43%) in r²SCAN+rVV10, 0.33 (29%) in optB88-vdW and 0.29 (25%) in RPBE. In rev-vdW-DF2, all of them were too strong. RPBE's error is mostly that of NH₃ and two alkanes, which it binds too weakly or not at all. In rev-vdW-DF2, 7 differences between them of over 0.2 eV (0.61 on average) were 25% off, and 100% had the right sign. So rev-vdW-DF2 missed our pass mark (0.2 eV and 25%, with differences under 50% off and 85% right in sign). Trends between faces are barely tested. No measured case had a halogen, a precursor or a large ligand, or was on Mo or a compound.", "In all 26 whole reactions that were checked against tabulated enthalpies (of metal halides, carbonyls and RuO₄), all four methods put the way from the gaseous precursor to the film too far uphill, by a mean 1.6 to 1.9 eV a molecule (47% to 57% of the mean size). Their spread doesn't show this error, and how it's shared among the steps is unknown.", "That check is of clean faces. Among spectators only two values were checked, water's binding among O on Ru and CO's barrier to burning among O on Rh (with 0.44 of a layer, against the measured 0.5), and the mean absolute error was 0.18 eV (20% of the mean size) in rev-vdW-DF2, 0.33 (37%) in r²SCAN+rVV10, 0.18 (21%) in optB88-vdW and 0.27 (30%) in RPBE. These are too few for a pass.", "A lower arrangement may exist. A fragment that is no step's reactant has seldom had such a start.", "Of 161 random states and tops on covered faces, a search twice as long from another seed found one lower by over 0.1 eV for 29 (18%), by 1.12 eV at most, and only a higher one for 25. It found one for 1 of the 2 that had none.", "In 14 random cases with no spin in the narrower cells, VASP's r²SCAN+rVV10 gave the saddles' heights over their two ends within 0.008 eV of this program's on average (1.0% of their mean size), and 0.04 eV at worst."], "search": "The learned potential PET-MAD relaxed 56 starts, and then 48 changes to the lowest. The starts brought the free molecule down onto the layer or into a hole in it, or took its poses from the clean face, so a lower form may lie behind a barrier. Some were set aside, as it broke up (6 starts); one of the slab's atoms left its site (2 starts). Another learned potential relaxed the lowest again. DFT relaxed 5 of the proposed structures.", "reaction": "Al(CH3)3(g) → Al(CH3)3*", "its_energy_eV": {"covered": {"rev-vdW-DF2": -0.51, "r²SCAN+rVV10": -0.55, "optB88-vdW": -0.68, "RPBE": 0.26, "range": "0.94 eV, 188% of their mean size (0.17 eV without RPBE)", "signs": "differ, but only by RPBE's"}, "clean": {"rev-vdW-DF2": -0.94, "r²SCAN+rVV10": -1.12, "optB88-vdW": -0.89, "RPBE": -0.05}}, "rise_from_the_clean_face_eV": {"rev-vdW-DF2": 0.43, "r²SCAN+rVV10": 0.57, "optB88-vdW": 0.21, "RPBE": 0.31, "range": "0.36 eV, 95% of their mean size (0.36 eV without RPBE)", "signs": "agree"}, "entrance": "PET-MAD pressed the molecule through the layer onto the slab and lifted it off in several ways, and DFT relaxed only the highest point of the lowest one or two, with the height of its centre held and springs that keep its bonds from stretching far, which can raise it. A point whose layer then moved by over 0.8 Å is passed over, so the easiest way in may be lower. It lay 4.7 Å from the slab, and at -0.17 eV against the free molecule in rev-vdW-DF2. So no clear barrier over the gas was seen, but the potential may hide one further in.", "in_rev-vdW-DF2": {"bonded": "it lies clear of the slab", "bonded_on_the_clean_face": "Al to 2 Al and 1 Ti; C to 1 Al (×2)", "bonds_to_the_slab_Å": "none, and the nearest contact is 3.16 Å", "own_bonds_Å": {"Al1–C2": 1.97, "Al1–C6": 1.97, "Al1–C10": 1.97}, "bader_charge_e": -0.03, "bader_charges_e": {"Al1": 2.25, "C2": -0.73, "C6": -0.72, "C10": -0.73}, "work_function_eV": {"the_layer_alone": 3.06, "with_it": 3.1}, "wavenumbers_cm-1": "26 46 51 56 73 78 84 129 138 167 178 183 503 542 557 573 624 634 695 732 733 1173 1175 1182 1390 1394 1398 1401 1401 1406 2898 2900 2917 2968 2968 2981 3000 3001 3010", "to_the_nearest_spectators_Å": ["H11–H(l) 2.54", "H3–H(l) 2.61", "H13–H(l) 2.61"], "structure_Å": "Al1 0.00 0.00 4.51; C2 -1.70 -0.91 4.11; H3 -1.85 -0.99 3.02; H4 -1.71 -1.94 4.50; H5 -2.58 -0.38 4.53; C6 0.01 1.74 5.43; H7 0.91 2.34 5.23; H8 -0.01 1.56 6.52; H9 -0.88 2.36 5.21; C10 1.70 -0.91 4.10; H11 2.58 -0.39 4.51; H12 1.70 -1.94 4.47; H13 1.84 -0.98 3.00; H(l) 4.52 0.19 2.98; H(l) -2.60 -3.11 1.70; H(l) 2.60 -3.09 1.68"}, "notes": ["Al(CH3)3* is bound differently on the clean face (Al to 2 Al and 1 Ti; C to 1 Al (×2)), so the two faces' values are of unlike states."], "doubts": ["Some of these results are doubtful; see the notes after them."], "notes_on_the_results": {"doubts": ["In rev-vdW-DF2 2 of 5 starts of Al(CH3)3* didn't stay as they were. The lowest of those became Al(CH3)* + 2 CH3*, 0.71 eV above the given state, which may be short-lived.", "On PET-MAD 6 of 56 starts of Al(CH3)3* broke up, so it may split where it reaches the slab, as most of those starts put it in a ready hole in the layer. Its state is only the lowest that stayed whole.", "In rev-vdW-DF2 3 of 5 starts of Al(CH3)3* on the clean face didn't stay as they were. The lowest of those became Al(CH3)* + 2 CH3*, 0.27 eV below the given state, which may be short-lived."]}, "run_times": ["a search for a fragment's layers with the learned potential PET-MAD (174 atoms): 5,195 s on 16 vCPUs (AMD EPYC).", "anneals by molecular dynamics, and relaxations with a learned potential, and not DFT (129 atoms): 114 s on one shared H100.", "relaxations with a learned potential, and not DFT, 2 runs (129 to 142 atoms): 2 to 3 s each on one shared H100.", "rev-vdW-DF2 relaxation of a slab in our DFT code, 9 runs (129 to 142 atoms): 82 to 589 s each on 16 vCPUs (AMD EPYC, Intel Xeon).", "rev-vdW-DF2 single point on a slab in our DFT code, with a search for lower electronic states, 7 runs (129 to 142 atoms): 26 to 428 s each on 16 vCPUs (AMD EPYC, Intel Xeon).", "a search for a fragment's poses with the learned potential PET-MAD (97 atoms): 842 s on 16 vCPUs (AMD EPYC).", "a search for a fragment's poses among spectators with the learned potential PET-MAD (142 atoms): 1,401 s on 16 vCPUs (AMD EPYC).", "r²SCAN+rVV10 single point on a slab in our DFT code, with a search for lower electronic states, 4 runs (129 to 142 atoms): 99 to 207 s each on 16 vCPUs (AMD EPYC, Intel Xeon).", "optB88-vdW single point on a slab in our DFT code, with a search for lower electronic states, 4 runs (129 to 142 atoms): 68 to 78 s each on 16 vCPUs (AMD EPYC, Intel Xeon).", "RPBE single point on a slab in our DFT code, with a search for lower electronic states, 4 runs (129 to 142 atoms): 36 to 129 s each on 16 vCPUs (AMD EPYC, Intel Xeon).", "rev-vdW-DF2 force constants of an adsorbate by finite differences in our DFT code, 3 runs (142 atoms): 416 to 497 s each on 16 vCPUs (AMD EPYC, Intel Xeon).", "rev-vdW-DF2 relaxation with a molecule's height held in our DFT code, with the learned potential PET-MAD choosing the steps, 2 runs (142 atoms): 50 to 561 s each on 16 vCPUs (AMD EPYC, Intel Xeon)."]}